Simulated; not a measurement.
{"formula": "Cs4HfTe4", "space_group": "I-42m", "property": "spin–orbit splittings at the band edges", "method": {"name": "r²SCAN with spin–orbit coupling", "program": "dft", "known_error": "In our tests on 11 semiconductors with no atom heavier than tellurium, r²SCAN's split-off energies were typically 5% under the measured ones (in Carrier and Wei, arXiv:cond-mat/0403409), while its gaps are usually too narrow, and its spin splittings have had only one test against measurement (Sakano et al., arXiv:1205.3005)."}, "notes": ["The bands, and so the gap, were made self-consistent with spin–orbit coupling, with no atom moved.", "Coordinates of k are in the reciprocal axes of the conventional cell.", "The remaining notes are on the crystal's structure and ground state.", "The gap in r²SCAN+rVV10 is typically 20 to 30% too narrow, by our tests.", "With spin–orbit coupling a gap in r²SCAN+rVV10 is usually too narrow, so it needn't be nearer the real one than the gap without."], "values": {"r²SCAN_gap_without_the_coupling_eV": 2.65, "r²SCAN_gap_with_the_coupling_eV": 2.49, "valence_top_at": "near k = (0.02, 0.02, 1)", "conduction_bottom_at": "near k = (0.02, 0.02, 1)", "valence_spin_splitting_meV": 10, "conduction_spin_splitting_meV": 12, "conduction_spin_splitting_coefficient_α_eV_Å": 0.25}, "structure": {"cell": {"a": 7.672, "c": 15.241}, "sites": [["Cs", "8i", 0.1961, 0.1961, 0.3574], ["Hf", "2a", 0, 0, 0], ["Te", "8i", 0.203, 0.203, 0.1049]], "relaxed_in": "r²SCAN+rVV10", "starting_structure": "a calculated one from the Alexandria database"}, "ground_state": {"method": "r²SCAN+rVV10", "program": "dft", "energy_above_hull_meV_per_atom": 32, "magnetic_order": "none"}, "notes_on_the_results": {"notes": ["Without the coupling, the valence edge at the zone-boundary point k = (0, 0, 1) has three levels within 48 meV. With it, the second pair of levels there lies under 1 meV lower than the first, and the third 414 meV lower. The closest fit to one threefold level has a split-off energy of 412 meV. That doesn't count as a value, since without the coupling another level lies 586 meV lower, and the coupling here may be strong enough to mingle the two.", "Without the coupling, the conduction edge isn't a threefold level that lies clear of the other bands, so it gets no split-off energy.", "Spins at the valence edge: the next level's spin isn't opposed to the edge's. The edge and the nearest level with an opposed spin lie 9.7 meV apart. The edge lies 0.048 Å⁻¹ from the zone-boundary point k = (0, 0, 1), where time reversal makes them meet, and 2.9 meV higher than the band there. At that point the level is fourfold, or nearly, so no one linear coefficient describes it. In the directions that were tried, a step of 0.004 Å⁻¹ parts the two levels nearest the gap as an α of up to 0.05 eV Å would, which doesn't count.", "Spins at the conduction edge: the band's two branches lie 12 meV apart. The edge lies 0.024 Å⁻¹ from the zone-boundary point k = (0, 0, 1), where time reversal makes them meet, and 3.6 meV lower than the band there. Near that point they part by 2αk, with a linear coefficient α of 0.25 eV Å across [0 0 1] and next to nothing along it. The spins turn the opposite way to k as k goes round the point, in Dresselhaus's pattern. Their component along any one axis makes up at most 50% of their squared length, with each direction of k weighted by its splitting squared. Rashba's pattern makes up 0% of the spins' squared length, with the same weights.", "The remaining notes are on the crystal's structure and ground state.", "The crystal lies 32 meV per atom above another structure of this formula, one built by analogy with a form of Cs₄HfO₄, in space group P2_1/c."]}, "run_times": {"this_property": ["r²SCAN single point, 2 runs (9 atoms): 10 s (3×3×3 k-mesh) and 26 s (5×5×5 k-mesh) on 4 vCPUs (Intel Xeon).", "r²SCAN single point with band energies, 2 runs (9 atoms, 3×3×3 k-mesh): 26 s (bands at 14 k-points) and 43 s (bands at 41 k-points) on 4 vCPUs (Intel Xeon).", "r²SCAN+SOC single point with band energies (9 atoms, 3×3×3 k-mesh, with a search for the band edges over many further k-points): 41 s on 16 vCPUs (Intel Xeon).", "Together these used 18 vCPU-minutes."]}}